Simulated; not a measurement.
{"material": "rutile TiO₂, as a (110) film clamped to the lattice of SnO₂", "wanted": "its permittivity, soft modes and gap, as a capacitor's dielectric", "series": ["rutile TiO₂, as a (110) film clamped to the lattice of an electrode: the electrode changes", "rutile TiO₂, as a (110) film strained towards the lattice of SnO₂: the share of the misfit changes", "rutile TiO₂, as a (hkl) film clamped to the lattice of SnO₂: the film's plane changes"], "method": "Plane-wave PAW DFT in VASP 6.6.1 (a patched build, r10), at 0 K and without spin, in a neutral periodic cell, Ti₈O₁₆. It has a cutoff of 600 eV, mostly the GW potentials, a correction for Pulay stress, and 16 k-points, moved a quarter of a step off Γ. The learned potential PET-MAD searched for distortions from 33 shaken starts, and PBEsol relaxed its lowest 3 minima and went on from the lowest. As that was polar, PBEsol also relaxed three starts with rutile's vibration at (½, ½, ¼) in place of the polar shift, of which none ended clearly lower. Each functional relaxed the atoms and the lattice itself, and went on downhill wherever a vibration at Γ was unstable, alone or with a strain, whose stiffness was taken from the learned potential. So only distortions with this cell's period were tried. The film is a bulk cell with no surfaces, which can stretch and shear out of its plane. Its strain is counted from the stress-free cell's lattice in the same functional, made tetragonal at its own volume, and is positive in tension. The electrode gives only its lattice, which is relaxed in that functional without spin. The misfit is between the two crystals' lattices, each averaged to its ideal phase's symmetry. Force constants are by central differences: along all 69 directions in PBEsol, and along the soft and polar ones (18 in r²SCAN+rVV10 and 13 in the LDA) in the others, with PBEsol's between the rest. Optical permittivities and Born charges are by perturbation theory, which VASP doesn't have for meta-GGAs. So each permittivity that is labelled r²SCAN+rVV10 has that functional's structure and forces, but PBEsol's optical part and Born charges on that structure. For fields of 1 MV/cm, the atoms are relaxed at fixed strain under the field's forces on their zero-field Born charges, with the symmetry that the field leaves. Gaps are on a finer mesh through Γ. A hybrid's is for the r²SCAN+rVV10 structure, as PBEsol's gap there plus the hybrid's change from it on a coarse mesh. The dielectric-dependent hybrid is PBE0 with its share of exact exchange set to 1 over PBEsol's mean optical permittivity there.", "definitions": "Permittivities are relative and at fixed strain, for one domain with classical ions at 0 K, and have no part from moving walls, hopping defects or carriers. a, b and c are the conventional axes of the ideal rutile structure, as this cell deforms them. Where it shears them, values along a, b and c are along the three perpendicular directions that lie nearest to them. A mean is a third of the trace. A numerical range is for every force constant being 0.1 eV/Å² stiffer or softer, and a permittivity is given as over a value where a direction that carries a dipole is too flat to resolve. The permittivity between two fields is the change in electric displacement over the change in field, each applied to the relaxed cell. An axis's soft mode is the lowest transverse vibration that gives at least a tenth of the ions' permittivity along it, or else the one that gives most. Where several give about a tenth, a slight change in the forces can change which that is. Even with no strain, a film's plane can split equal vibrations, and so their share. A negative frequency is an imaginary one. A polar distortion is one that allows a polarisation which the ions on their ideal sites wouldn't, and may be only a dopant's off-centring. Shifts are from the nearest ideal sites, less the anions' mean shift. Their polarisation has no part from the electrons, and includes that of the atoms that move around a dopant or vacancy, which isn't ferroelectricity. Space groups hold within 0.012 Å, and coordinations are Hoppe's effective ones. A cell's framework is the bonds of the cations on Ti's sites, up to 1.3 times each one's mean length. The cell counts as its phase while it keeps most of the ideal framework's bonds, gains few others, and keeps roughly its shape, so it may be tilted, distorted, or rebuilt around a dopant.", "known_errors": ["Against measurements, where the first method is judged by marks that were set beforehand. In these checks alone, a cell with any polar distortion counts as having a 1/ε of 0, since none of the measured crystals is ferroelectric.", "1/ε of rutile, anatase, SnO₂ and GeO₂ at room temperature, in r²SCAN+rVV10, PBEsol and the LDA: 7 values are off by a mean 27%, 31% and 21%, or with signs −23%, −31% and −19% (mark 20%). That misses.", "1/ε of rutile, titanates and BaZrO₃ under 50 K, in r²SCAN+rVV10, PBEsol and the LDA: 6 values are off by a mean 32%, 49% and 31%, or with signs −27%, −49% and −2.7% (mark 20%). That misses.", "1/ε between undoped oxides or their axes, in r²SCAN+rVV10, PBEsol and the LDA: 20 changes are off by 23%, 24% and 26% of their mean size (mark 50%); the sign is right in 20, 20 and 20 of 20 (mark 80%). That passes. Scored again afterwards, with each polar cell's own permittivity: 20 changes are off by 24%, 26% and 26% of their mean size; the sign is right in 20, 19 and 20 of 20.", "Anatase's soft mode under strain, with no measurement on strained rutile, in r²SCAN+rVV10, PBEsol and the LDA: 3 changes are off by 113%, 121% and 62% of their mean size (mark 50%); the sign is right in 3, 3 and 3 of 3 (mark 100%). That misses.", "SrTiO₃'s permittivity between ±1 MV/cm at room temperature, from a fit that is probably extrapolated, and which of two directions in rutile a field lowers more, in r²SCAN+rVV10, PBEsol and the LDA: 1 value is off by 39%, 54% and 17%, or with signs 39%, 54% and 17% (mark 30%); the sign is right in 1, 1 and 1 of 1 (mark 100%). That misses.", "Undoped oxides' soft modes at room temperature, in r²SCAN+rVV10, PBEsol and the LDA: 11 values are off by a mean 17%, 27% and 15%, or with signs −14%, −27% and −9% (mark 15%). That misses.", "Lattice constants from rutile to RuO₂, IrO₂ and SnO₂, in r²SCAN+rVV10, PBEsol and the LDA: 6 changes are off by 10%, 17% and 16% of their mean size (mark 20%); the sign is right in 6, 6 and 6 of 6 (mark 100%). That passes.", "Undoped oxides' lattice constants at room temperature, in r²SCAN+rVV10, PBEsol and the LDA: 12 values are off by a mean 0.2%, 0.3% and 1.2%, or with signs −0.2%, −0.3% and −1.2% (mark 0.5%). That passes.", "Undoped oxides' optical permittivity, which for the first method is PBEsol's on its structure, in r²SCAN+rVV10, PBEsol and the LDA: 7 values are off by a mean 15%, 16% and 15%, or with signs 15%, 16% and 15% (mark 10%). That misses.", "Undoped oxides' gaps, mostly optical ones, in HSE06, the dielectric-dependent hybrid, r²SCAN+rVV10, PBEsol and the LDA: 18 values are off by a mean 8%, 6%, 29%, 42% and 40%, or with signs −2.6%, 3.0%, −29%, −42% and −40% (mark 10%); 11 changes are off by 38%, 20%, 38%, 48% and 43% of their mean size (mark 50%); the sign is right in 10, 11, 10, 9 and 10 of 11 (mark 80%). That passes.", "Undoped rutile TiO₂ is much too soft here. Its permittivity in r²SCAN+rVV10 is about 270 along a and 440 along c, against a measured 90 and 167 at room temperature, and 115 and 251 at 4 K (Samara and Peercy). So it probably turns polar too readily with strain or dopants. In PBEsol even the stress-free crystal distorts, by its vibration at (½, ½, ¼), which the real one doesn't.", "A ferroelectric cell's permittivity is that of one frozen domain. So a dopant or strain that makes it more polar can lower it here, and yet raise it at room temperature, by bringing the Curie point nearer. No such permittivity has a check against measurements.", "A finer k-mesh moved a soft mode's force constant by up to 0.1 eV/Å² in rutile, anatase and SrTiO₃, which is about 3% of a permittivity of 100, and 30% of one of 1,000. Equivalent axes can differ by as much. Four cases were repeated whole on finer meshes, which moved their gaps by under 1%.", "In the first 63 repeats in Quantum ESPRESSO, with other potentials, PBEsol's 1/ε differed by a median 3%. Soft crystals differed more: KTaO₃'s permittivity was about 330 here and 2,500 there, and BaO's 109 and 75.", "The learned potential slightly favours polar forms. Of the first 135 cells that were searched again from another seed, two ended lower, by 1 and 4 meV per formula unit. "], "doubts": ["Some of these results are doubtful; see the notes after them."], "static_permittivity_normal_to_the_film": {"r²SCAN+rVV10": 43.8, "PBEsol": 37.8, "LDA": 39.2}, "static_permittivity_along_a_b_c": {"r²SCAN+rVV10": [81.6, 81.6, 88.5], "PBEsol": [78.3, 78.3, 62.0], "LDA": [75.6, 75.6, 61.8]}, "mean_static_permittivity": {"r²SCAN+rVV10": 83.9, "PBEsol": 72.8, "LDA": 71.0}, "principal_static_permittivities": {"r²SCAN+rVV10": [43.8, 88.5, 119], "PBEsol": [37.8, 62.0, 119], "LDA": [39.2, 61.8, 112]}, "optical_permittivity_along_a_b_c": {"PBEsol on the r²SCAN+rVV10 structure": [6.92, 6.92, 7.01], "PBEsol": [6.84, 6.84, 6.67], "LDA": [7.02, 7.02, 6.9]}, "normal to the film": {"static_permittivity's_numerical_range": {"r²SCAN+rVV10": [43.1, 44.5], "PBEsol": [37.1, 38.4], "LDA": [38.5, 39.8]}, "permittivity_between_fields_of_±1_MV_per_cm": {"r²SCAN+rVV10": 43.8, "PBEsol": 37.6, "LDA": 39.0}, "polarisation_gained_in_each_field_uC_per_cm2": {"r²SCAN+rVV10": [3.79, 3.79], "PBEsol": [3.24, 3.24], "LDA": [3.37, 3.37]}, "energy_stored_in_each_field_J_per_cm3": {"r²SCAN+rVV10": [1.89, 1.89], "PBEsol": [1.62, 1.62], "LDA": [1.67, 1.67]}}, "soft_mode_along_a_b_c_per_cm": {"r²SCAN+rVV10": [140, 140, 68], "PBEsol": [138, 138, 48], "LDA": [146, 146, 55]}, "its_share_of_the_ions'_permittivity": {"r²SCAN+rVV10": [0.69, 0.69, 0.49], "PBEsol": [0.68, 0.68, 0.47], "LDA": [0.61, 0.61, 0.37]}, "the_cell's_lowest_and_highest_optical_vibration_per_cm": {"PBEsol": [48, 828]}, "gap_eV": {"r²SCAN+rVV10": 2.47, "PBEsol": 2.12, "LDA": 2.09, "HSE06": 3.64, "dielectric-dependent hybrid": 3.4}, "dielectric-dependent_hybrid's_share_of_exact_exchange": 0.144, "space_group": {"r²SCAN+rVV10": "Ima2, with a polar distortion", "PBEsol": "Ima2, with a polar distortion", "LDA": "Ima2, with a polar distortion"}, "a_b_c_A": {"r²SCAN+rVV10": [4.601, 4.601, 3.201], "PBEsol": [4.613, 4.613, 3.211], "LDA": [4.565, 4.565, 3.192]}, "angles_deg": {"r²SCAN+rVV10": [90.0, 90.0, 93.7], "PBEsol": [90.0, 90.0, 93.9], "LDA": [90.0, 90.0, 94.1]}, "volume_per_formula_unit_A3": {"r²SCAN+rVV10": 33.81, "PBEsol": 34.09, "LDA": 33.18}, "mean_polar_shift_of_Ti_along_a_b_c_A": {"r²SCAN+rVV10": [0.0, 0.0, 0.272], "PBEsol": [0.0, 0.0, 0.322], "LDA": [0.0, 0.0, 0.297]}, "polarisation_of_the_ions'_shifts_by_formal_charges_uC_per_cm2": {"r²SCAN+rVV10": 51.5, "PBEsol": 60.4, "LDA": 57.4}, "as_a_film": {"normal_along_a_b_c": [0.71, 0.71, 0.0], "electrode's_a_c_A": {"r²SCAN+rVV10": [4.747, 3.201], "PBEsol": [4.769, 3.211], "LDA": [4.724, 3.192]}, "strain_of_a_c_that_sets_the_plane_percent": {"r²SCAN+rVV10": [3.56, 8.48], "PBEsol": [3.83, 9.26], "LDA": [3.8, 9.34]}, "mean_stress_in_the_plane_GPa": {"r²SCAN+rVV10": 17.9, "PBEsol": 17.0, "LDA": 19.1}, "energy_over_the_stress-free_cell_meV_per_formula_unit": {"r²SCAN+rVV10": 282.3, "PBEsol": 284.5, "LDA": 325.3}}, "what_explains_them_in_r²SCAN+rVV10": {"by_element": {"Ti": {"mean_bond_A": 1.927, "shortest_bond_A": 1.767, "coordination": 4.6, "largest_shift_A": 0.36, "mean_PBEsol_born_charge_along_a_b_c_e": [5.86, 5.86, 5.85]}, "O": {"largest_shift_A": 0.14, "mean_PBEsol_born_charge_along_a_b_c_e": [-2.93, -2.93, -2.92]}}, "framework's_bonds": {"ideal": 48, "lost": 4, "new": 0}, "valence_edge": {"over_the_mean_potential_at_the_oxygen_cores_eV": 122.66, "elements'_shares": {"O": 0.99}}, "conduction_edge": {"over_the_mean_potential_at_the_oxygen_cores_eV": 125.13, "elements'_shares": {"Ti": 0.93, "O": 0.07}}}, "changes": {"from": "rutile TiO₂, as a (110) film at 0% biaxial strain", "1000 over the static permittivity normal to the film": {"r²SCAN+rVV10": 19.1, "PBEsol": 23.1, "LDA": 20.4, "methods_agree_on_the_sign": "yes"}, "1000 over the mean static permittivity": {"r²SCAN+rVV10": 8.8, "PBEsol": 11.7, "LDA": 10.0, "methods_agree_on_the_sign": "yes"}, "the permittivity between fields of ±1 MV/cm normal to the film": {"r²SCAN+rVV10": -149.2, "PBEsol": -187.4, "LDA": -124.0, "methods_agree_on_the_sign": "yes"}, "the gap, in eV": {"r²SCAN+rVV10": 0.26, "PBEsol": 0.25, "LDA": 0.25, "HSE06": 0.24, "dielectric-dependent hybrid": 0.4, "methods_agree_on_the_sign": "yes"}}, "r²SCAN+rVV10_structure": {"cell_A": [[4.45, 4.45, 0.0], [4.747, -4.747, 0.0], [-4.598, 0.149, -6.402]], "fractional_positions": {"Ti": "0.3654 0.8439 0.7307; 0.1155 0.6350 0.2309; 0.8654 0.3868 0.7307; 0.2308 0.2461 0.4617; 0.6155 0.0960 0.2309; 0.9818 0.0035 0.9635; 0.7308 0.7156 0.4617; 0.4818 0.4600 0.9635", "O": "0.3872 0.1738 0.7744; 0.3773 0.5675 0.7547; 0.0596 0.7479 0.5132; 0.4536 0.7479 0.5132; 0.1247 0.3196 0.2494; 0.1401 0.9364 0.2802; 0.2047 0.5184 0.0140; 0.8872 0.1006 0.7744; 0.8773 0.6871 0.7547; 0.5596 0.2653 0.5132; 0.9536 0.2653 0.5132; 0.6247 0.4299 0.2494; 0.3093 0.9955 0.0140; 0.7047 0.9955 0.0140; 0.6401 0.8438 0.2802; 0.8093 0.5184 0.0140"}}, "notes_on_the_results": {"doubts": ["In r²SCAN+rVV10, PBEsol and the LDA the cell is polar, so its permittivity may be a frozen ferroelectric's, and far from that at room temperature."]}, "run_times": ["a search with the learned potential PET-MAD, 3 runs (12 to 24 atoms): 35 to 163 s each on 16 vCPUs (AMD EPYC).", "PBEsol relaxation in VASP, 16 runs (12 to 24 atoms): 206 to 1,260 s each on 16 vCPUs (AMD EPYC, Intel Xeon).", "PBEsol forces on displaced atoms in VASP, 12 runs (24 atoms): 512 to 1,013 s each on 16 vCPUs (AMD EPYC, Intel Xeon).", "r²SCAN+rVV10 relaxation in VASP, 4 runs (12 to 24 atoms): 706 to 1,492 s each on 16 vCPUs (AMD EPYC).", "PBEsol permittivity and Born charges by perturbation theory in VASP, 3 runs (24 atoms): 1,226 to 1,657 s each on 16 vCPUs (AMD EPYC).", "r²SCAN+rVV10 forces on displaced atoms in VASP, 9 runs (24 atoms): 730 to 1,014 s each on 16 vCPUs (AMD EPYC, Intel Xeon).", "r²SCAN+rVV10 relaxation under constant forces in VASP (24 atoms): 1,087 s on 16 vCPUs (AMD EPYC).", "r²SCAN+rVV10 levels on a fine mesh in VASP (24 atoms): 556 s on 16 vCPUs (AMD EPYC).", "PBEsol relaxation under constant forces in VASP (24 atoms): 255 s on 16 vCPUs (AMD EPYC).", "PBEsol levels on a fine mesh in VASP, 3 runs (24 atoms): 175 to 343 s each on 16 vCPUs (AMD EPYC, Intel Xeon).", "LDA relaxation in VASP, 3 runs (12 to 24 atoms): 325 to 877 s each on 16 vCPUs (AMD EPYC).", "LDA forces on displaced atoms in VASP, 2 runs (24 atoms): 286 to 915 s each on 16 vCPUs (AMD EPYC, Intel Xeon).", "LDA permittivity and Born charges by perturbation theory in VASP (24 atoms): 1,213 s on 16 vCPUs (AMD EPYC).", "LDA relaxation under constant forces in VASP (24 atoms): 215 s on 16 vCPUs (AMD EPYC).", "LDA levels on a fine mesh in VASP (24 atoms): 352 s on 16 vCPUs (AMD EPYC).", "HSE06 single point in VASP, 2 runs (24 atoms): 667 to 846 s each on 32 vCPUs (AMD EPYC).", "dielectric-dependent hybrid single point in VASP (24 atoms): 669 s on 32 vCPUs (AMD EPYC)."]}